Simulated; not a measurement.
{"material": "amorphous Si₈₂Zr₁₈ oxide", "family": "silicate glasses and oxynitrides", "design": {"base": "Si", "second": "Zr", "second_percent": 18, "third": null, "third_percent": 0, "fourth": null, "fourth_percent": 0, "nitrogen": 0}, "nominal_atomic_percent": {"O": 66.67, "Si": 27.33, "Zr": 6.0}, "method": "One cell of this glass, which learned potentials quenched from the melt and DFT then relaxed. One cell's values scatter about the glass's. Springs kept the hot anions from pairing. So fast a quench leaves more disorder than a real glass has, and the composition may really crystallise or unmix. VASP then calculated the cells in r²SCAN+rVV10 at one k-point, without spin. A cell counts as relaxed if no force is over 0.15 eV/Å. A learned potential proposes how the ions follow a strain or a field, and directions in which it slides are pinned. That can leave one cell's modulus a fifth too high. The moduli are Voigt's averages, an upper bound. Neighbours are counted within 1.32 times the cation's usual distance to its three nearest anions, and their means are over the cations. The mean bond length averages each kind of bond's median. The formation energy is from the elements' crystals and molecules, whose runs had their own cutoff and k-meshes, with no correction. The electrons' responses are plain r²SCAN's. The spectrum is of independent electrons on a finer mesh, with the empty bands raised by HSE06's shift. Tauc's line is fitted where α is 30,000 to 200,000 per cm, and no gap is given where it ends well below the cells' lowest transitions. The index is at 633 nm, from ε∞ in a finite field, with that spectrum's dispersion.", "check_against_measurements": {"summary": "Against measurements on dense films and bulk glasses of oxides and oxynitrides, this method's mean error, and its root-mean-square error in a change, were: density 1% low and 5% (45 cases); Young's modulus 18% low and 21% (29 cases); index 1% high and 3% (34 cases); dielectric constant κ 3% low and 37% (76 cases); Tauc gap 13% low and 23% (31 cases, and 1 with no value). Over amorphous materials of all sorts, they were 1% high and 2% for 50 bond lengths, and 1% high and 13% for 53 coordination numbers. No formation energy or thermal conductivity was compared.", "properties": {"density": {"bar": "met", "least_change_taken_as_resolved": "12%"}, "Young's modulus": {"bar": "missed, with an error in a change of 21% (23% among films), against a bar of 11% and 64% for predicting no change", "least_change_taken_as_resolved": "26%"}, "refractive index": {"bar": "missed, with an error in a change of 4.1% among films, against a bar of 3.5% and 19% for predicting no change", "least_change_taken_as_resolved": "7%"}, "dielectric constant κ": {"bar": "missed, with an error in a change of 37% (45% among films), against a bar of 15% and 90% for predicting no change", "least_change_taken_as_resolved": "45%"}, "Tauc gap": {"bar": "missed, with an error in a change of 23%, against a bar of 9% and 39% for predicting no change", "least_change_taken_as_resolved": "26%"}, "mean bond length": {"bar": "missed, with an error in a change of 2.7% among films, against a bar of 2% and 22% for predicting no change", "least_change_taken_as_resolved": "4%"}, "mean coordination number": {"bar": "missed, with an error in a change of 13% (15% among films), against a bar of 10% and 69% for predicting no change", "least_change_taken_as_resolved": "17%"}}}, "atoms_in_the_cell": {"O": 68, "Si": 28, "Zr": 6}, "density_g_per_cm3": 2.83, "youngs_modulus_gpa": 86.372, "mean_coordination": 4.265, "mean_bond_length_angstrom": 1.718, "formation_energy_ev_per_atom": -3.07, "bulk_modulus_gpa": 61.367, "shear_modulus_gpa": 34.128, "failures": [], "structure_from_the_learned_potential": {"cubic_cell_side_angstrom": 11.238, "positions_angstrom": {"O": [[2.459, 6.125, 3.932], [8.144, 2.914, 10.74], [11.045, 2.857, 7.943], [11.14, 6.698, 10.074], [6.709, 7.721, 3.012], [7.621, 10.838, 7.575], [0.188, 7.742, 3.664], [6.513, 1.992, 8.945], [10.077, 1.442, 3.842], [2.706, 10.29, 9.491], [0.394, 5.281, 6.989], [10.044, 0.725, 6.725], [8.799, 5.52, 10.477], [5.913, 8.47, 8.105], [7.565, 2.607, 3.773], [3.42, 10.917, 0.706], [2.405, 9.627, 4.431], [10.361, 10.038, 2.737], [4.241, 10.453, 6.628], [1.282, 7.605, 6.035], [6.905, 7.051, 5.514], [4.06, 7.649, 5.396], [4.009, 2.35, 9.818], [0.514, 0.389, 8.743], [4.201, 0.583, 4.435], [8.108, 0.297, 4.993], [0.43, 2.963, 2.033], [9.2, 3.912, 2.314], [5.364, 10.236, 2.44], [0.512, 9.004, 9.21], [4.471, 1.643, 7.207], [6.63, 9.466, 4.99], [9.43, 4.142, 6.231], [5.18, 9.364, 10.817], [2.537, 2.162, 0.776], [11.198, 9.807, 5.159], [4.972, 0.032, 9.403], [4.955, 5.351, 4.631], [1.678, 9.895, 7.087], [7.84, 2.141, 6.741], [6.763, 4.505, 6.296], [6.642, 4.168, 1.703], [0.074, 5.187, 3.322], [9.457, 7.476, 0.744], [9.253, 1.286, 9.099], [10.838, 5.092, 0.762], [5.376, 6.42, 0.899], [0.304, 0.584, 0.954], [7.442, 0.245, 10.597], [0.47, 3.068, 5.431], [7.44, 9.308, 0.989], [3.51, 8.502, 1.942], [4.262, 4.046, 0.602], [7.536, 5.198, 3.891], [1.756, 0.94, 3.063], [2.93, 5.544, 6.404], [1.473, 6.78, 1.694], [9.955, 9.959, 0.194], [8.102, 4.166, 8.452], [8.254, 8.7, 9.875], [2.191, 0.975, 5.978], [6.315, 4.749, 10.378], [1.162, 9.399, 1.347], [1.943, 6.857, 8.455], [8.986, 8.413, 4.334], [5.26, 1.615, 0.849], [8.05, 0.587, 2.333], [2.297, 7.834, 10.794]], "Si": [[1.057, 6.455, 3.217], [1.626, 6.316, 6.977], [2.147, 8.124, 1.136], [1.286, 1.672, 1.645], [4.028, 2.491, 0.223], [10.742, 4.259, 2.126], [4.954, 1.562, 8.756], [8.774, 8.847, 0.156], [8.022, 3.726, 6.917], [7.845, 1.614, 9.824], [7.827, 4.353, 10.015], [3.782, 0.648, 6.031], [7.383, 8.197, 4.38], [3.612, 6.153, 5.058], [8.342, 0.619, 6.547], [7.707, 3.957, 2.888], [1.437, 9.186, 5.664], [8.486, 1.253, 3.734], [1.358, 10.248, 8.62], [3.952, 10.447, 10.509], [1.162, 7.587, 9.654], [10.573, 1.328, 8.187], [10.437, 8.975, 3.946], [5.646, 4.87, 0.621], [6.509, 5.519, 5.081], [10.976, 3.857, 6.634], [11.064, 10.317, 1.294], [10.065, 6.206, 11.154]], "Zr": [[5.295, 8.866, 6.295], [0.552, 1.218, 4.846], [3.42, 10.646, 2.957], [6.787, 9.805, 9.163], [5.578, 8.273, 1.495], [6.55, 0.113, 1.248]]}}, "structure_relaxed_by_dft": {"cubic_cell_side_angstrom": 11.242, "positions_angstrom": {"O": [[2.46, 6.143, 3.928], [8.158, 2.911, 10.746], [11.039, 2.856, 7.934], [11.144, 6.71, 10.099], [6.7, 7.719, 3.019], [7.62, 10.835, 7.572], [0.182, 7.751, 3.668], [6.523, 1.986, 8.954], [10.084, 1.443, 3.84], [2.717, 10.302, 9.488], [0.389, 5.279, 6.97], [10.047, 0.715, 6.728], [8.799, 5.523, 10.487], [5.901, 8.469, 8.12], [7.559, 2.6, 3.765], [3.432, 10.926, 0.706], [2.405, 9.638, 4.435], [10.376, 10.052, 2.74], [4.23, 10.463, 6.644], [1.278, 7.612, 6.038], [6.912, 7.06, 5.517], [4.055, 7.667, 5.396], [4.015, 2.35, 9.828], [0.524, 0.397, 8.747], [4.212, 0.589, 4.441], [8.117, 0.295, 4.984], [0.441, 2.965, 2.049], [9.21, 3.901, 2.328], [5.371, 10.238, 2.442], [0.517, 9.011, 9.222], [4.478, 1.651, 7.213], [6.618, 9.482, 4.989], [9.427, 4.136, 6.218], [5.194, 9.375, 10.826], [2.544, 2.158, 0.787], [11.202, 9.82, 5.165], [4.979, 0.031, 9.406], [4.958, 5.367, 4.629], [1.674, 9.905, 7.092], [7.842, 2.137, 6.744], [6.763, 4.509, 6.298], [6.658, 4.18, 1.695], [0.077, 5.19, 3.333], [9.449, 7.474, 0.76], [9.262, 1.281, 9.107], [10.838, 5.093, 0.776], [5.389, 6.429, 0.88], [0.298, 0.593, 0.952], [7.447, 0.236, 10.603], [0.465, 3.053, 5.422], [7.439, 9.306, 0.994], [3.508, 8.506, 1.94], [4.264, 4.05, 0.617], [7.54, 5.197, 3.894], [1.757, 0.921, 3.062], [2.929, 5.553, 6.4], [1.464, 6.79, 1.692], [9.953, 9.96, 0.195], [8.113, 4.156, 8.453], [8.26, 8.693, 9.879], [2.191, 0.974, 5.983], [6.318, 4.734, 10.375], [1.157, 9.406, 1.327], [1.931, 6.851, 8.457], [8.981, 8.435, 4.335], [5.269, 1.624, 0.851], [8.07, 0.584, 2.316], [2.308, 7.839, 10.793]], "Si": [[1.053, 6.464, 3.218], [1.618, 6.316, 6.975], [2.147, 8.131, 1.132], [1.289, 1.67, 1.653], [4.029, 2.496, 0.228], [10.751, 4.256, 2.139], [4.961, 1.565, 8.763], [8.773, 8.845, 0.16], [8.022, 3.724, 6.914], [7.854, 1.607, 9.835], [7.837, 4.349, 10.015], [3.786, 0.657, 6.038], [7.379, 8.21, 4.381], [3.612, 6.165, 5.056], [8.344, 0.614, 6.543], [7.712, 3.958, 2.888], [1.439, 9.193, 5.669], [8.492, 1.25, 3.723], [1.362, 10.255, 8.627], [3.96, 10.453, 10.512], [1.163, 7.588, 9.661], [10.578, 1.326, 8.19], [10.437, 8.987, 3.951], [5.652, 4.872, 0.614], [6.514, 5.526, 5.082], [10.975, 3.852, 6.62], [11.066, 10.327, 1.289], [10.065, 6.206, 11.17]], "Zr": [[5.293, 8.88, 6.304], [0.546, 1.194, 4.857], [3.431, 10.658, 2.972], [6.793, 9.8, 9.168], [5.579, 8.276, 1.495], [6.55, 0.114, 1.247]]}}, "run_times": ["melt and quench on the learned potential PET-MAD-S 1.6, 4 runs (99 atoms): 9,309 to 10,165 s each on 4 vCPUs (AMD EPYC).", "r²SCAN+rVV10 relaxation in VASP, 6 runs (99 to 102 atoms): 240 to 443 s each on 16 vCPUs (AMD EPYC, Intel Xeon).", "r²SCAN response to a field in VASP, 4 runs (99 atoms): 1,255 to 1,680 s each on 16 vCPUs (AMD EPYC, Intel Xeon).", "r²SCAN response to a field in VASP (again, by damped steps, as the Born charges had missed their sum rule), 3 runs (99 atoms): 1,041 to 1,301 s each on 16 vCPUs (Intel Xeon).", "r²SCAN+rVV10 force constants in VASP, 4 runs (99 atoms): 259 to 692 s each on 16 vCPUs (AMD EPYC, Intel Xeon).", "r²SCAN+rVV10 elastic constants in VASP, 6 runs (99 to 102 atoms): 603 to 1,055 s each on 16 vCPUs (AMD EPYC, Intel Xeon).", "HSE06 levels in VASP, 4 runs (99 atoms): 132 to 212 s each on 16 vCPUs (AMD EPYC, Intel Xeon).", "r²SCAN optical spectrum in VASP, 4 runs (99 atoms): 430 to 635 s each on 16 vCPUs (Intel Xeon).", "melt and quench on the learned potential PET-MAD-S 1.6 (with VASP's single points, to correct its pressure), 2 runs (99 to 102 atoms): 5,628 to 7,734 s each on 4 vCPUs (AMD EPYC)."]}